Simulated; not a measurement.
{"formula": "Cs2PbF4", "space_group": "I4/mmm", "property": "Bader charges", "method": {"name": "r²SCAN, with Bader's analysis of the density", "program": "our DFT code", "known_error": "In our tests on over 100 crystals, our DFT code's and VASP's mean charges of an element differed by 0.01 e in the median, and by about 0.3 e at most, in perchlorates, where our DFT code's match a calculation with all the electrons."}, "notes": ["A Bader charge is not an oxidation state: in a salt it's usually smaller, and in an alloy it also counts how the atoms share the space.", "Our own script averages the atoms' charges, and gives any maximum of the density on a bond between two like atoms of a non-metal or metalloid to those atoms.", "The values leave out spin–orbit coupling.", "The remaining notes are on the crystal's structure and ground state.", "Without spin–orbit coupling, the gap in r²SCAN of a halide of Tl or Pb is typically about 10% too narrow.", "With spin–orbit coupling a gap in r²SCAN is usually too narrow, so it needn't be nearer the real one than the gap without."], "structure": {"cell": {"a": 4.818, "c": 14.928}, "sites": [["Cs", "4e", 0, 0, 0.3535], ["Pb", "2a", 0, 0, 0], ["F", "4c", 0, 0.5, 0], ["F", "4e", 0, 0, 0.1627]], "relaxed_in": "r²SCAN", "starting_structure": "a calculated one, made by putting other elements into a structure from the Materials Project or the Crystallography Open Database and relaxing it with the learned potential PET-OMat"}, "values": {"mean_charges_e": {"Cs": 0.91, "Pb": 1.56, "F": -0.84}, "mean_basin_volumes_Å3": {"Cs": 37.7, "Pb": 20.5, "F": 18.2}}, "ground_state": {"method": "r²SCAN", "program": "our DFT code", "energy_above_hull_meV_per_atom": 12, "magnetic_order": "none"}, "notes_on_the_results": {"notes": ["The basins leave out 2% of the cell, where the density is under 0.001 electrons per bohr³."]}, "run_times": {"this_property": ["Our DFT code, r²SCAN single point with Bader charges (7 atoms, 243 k-points): 7 s on 4 vCPUs (Intel Xeon)."]}}